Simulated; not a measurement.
{"formula": "Cs2UTe3O12", "space_group": "R-3m", "property": "Bader charges", "method": {"name": "r²SCAN, with Bader's analysis of the density", "program": "our DFT code", "known_error": "In our tests on over 100 crystals, our DFT code's and VASP's mean charges of an element differed by 0.01 e in the median, and by about 0.3 e at most, in perchlorates, where our DFT code's match a calculation with all the electrons."}, "notes": ["A Bader charge is not an oxidation state: in a salt it's usually smaller, and in an alloy it also counts how the atoms share the space.", "Our own script averages the atoms' charges, and gives any maximum of the density on a bond between two like atoms of a non-metal or metalloid to those atoms.", "Electrons between the atoms, as in an electride, count as an atom's unless the density has a maximum there.", "The values leave out spin–orbit coupling.", "The remaining notes are on the crystal's structure and ground state.", "A partly filled 5f shell has several states in r²SCAN, and a calculation can end in one that is up to 0.1 eV per atom above the lowest, with another gap and another ranking of the magnetic orders.", "The ground state's moments on uranium are the spins alone, without the orbital moments that spin–orbit coupling brings. The real moments on uranium, and their order, may be quite different, or they may vanish.", "r²SCAN can give a metal moments that are too large, or that the real one lacks, and can choose the wrong order."], "caution": "The crystal's structure or ground state is in some doubt; see the notes after the results.", "structure": {"cell": {"a": 7.365, "c": 18.998}, "sites": [["Cs", "6c", 0, 0, 0.38], ["U", "3a", 0, 0, 0], ["Te", "9d", 0.5, 0, 0.5], ["O", "18h", 0.1295, 0.8705, 0.1842], ["O", "18h", 0.1357, 0.8643, 0.9331]], "relaxed_in": "r²SCAN", "starting_structure": "a calculated one from the Alexandria database"}, "values": {"mean_charges_e": {"Cs": 0.91, "U": 2.84, "Te": 3.33, "O": -1.22}, "mean_basin_volumes_Å3": {"Cs": 37.2, "U": 15.6, "Te": 9.1, "O": 15.0}}, "ground_state": {"method": "r²SCAN", "program": "our DFT code", "energy_above_hull_meV_per_atom": 9, "magnetic_order": "ferromagnetic", "kind_of_order_is_decided_in_this_method": false}, "notes_on_the_results": {"notes": ["The remaining notes are on the crystal's structure and ground state.", "The magnetic order is undecided, since the lowest states are too close to rank with confidence.", "The ground state's Fermi level lies about 0.9 eV above a gap of about 1.6 eV, with 2 electrons between them for every 18 atoms. r²SCAN puts the filled 5f levels of uranium too high and the empty ones too low, which can close a gap, and then makes its magnetic order unreliable. Such salts are usually insulators, so the real crystal may well have a gap."]}, "run_times": {"this_property": ["Our DFT code, r²SCAN single point with Bader charges (18 atoms, 432 k-points, spin-polarised): 22 s on 16 vCPUs (AMD EPYC)."]}}